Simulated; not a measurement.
{"formula": "Ti2MoIn", "space_group": "P4/mmm", "property": "relaxed structure and formation energy", "method": {"name": "r²SCAN", "program": "dft", "known_error": "On alloys and other crystals with few anions or none in our tests, it missed measured formation enthalpies by 0.05 eV per atom and volumes by 1.5% on average. Its competing phases and elements may have used one too. Put on one zero, their energies agreed within 0.13 meV per atom in nine of ten, but about one magnetic run in fifty ended in another state."}, "notes": ["A learned potential took the relaxation's first steps, and DFT finished it. No distortion of lower symmetry was looked for, except any that an order of spins or orbitals brings, so the crystal may be unstable against one.", "The hull is built from a list of measured and predicted phases of these elements, in the same method. Most of those were relaxed by a learned potential and then loosely by DFT, which in a few left the potential's cell as it was.", "In our tests the cohesive energies of 22 transition metals missed by 0.4 eV per atom on average, and a compound carries its elements' errors in proportion.", "The states at the Fermi level are averaged over about 0.1 eV.", "The formation energy is relative to ω-Ti (lower in r²SCAN than its usual form), bcc Mo and tetragonal In."], "values": {"formation_energy_eV_per_atom": -0.293, "energy_above_hull_meV_per_atom": 0, "cohesive_energy_eV_per_atom": 4.64, "band_gap_eV": 0.0, "states_at_fermi_level_per_eV_per_atom": 0.66, "unenhanced_sommerfeld_coefficient_mJ_per_K2_per_mol_of_atoms": 1.56, "density_g_per_cm3": 7.32, "volume_Å3_per_atom": 17.39, "magnetic_order": "none", "list_of_orders": [{"order": "weak moments", "energy_meV_per_magnetic_atom": -0.4}, {"order": "no moments", "energy_meV_per_magnetic_atom": 0}], "dimensions_of_bonding": 3, "is_polar": false, "nearest_neighbours_Å": {"Ti–Mo": 2.72, "Ti–In": 2.94}, "neighbours": {"Ti": "4 Mo at 2.72 Å, 5 Ti (1 at 2.81 and 4 at 3.29 Å) and 4 In at 2.94 Å", "Mo": "8 Ti at 2.72 Å, 2 In at 3.20 Å and 4 Mo at 3.29 Å", "In": "8 Ti at 2.94 Å, 2 Mo at 3.20 Å and 4 In at 3.29 Å"}, "lowest_mixture_of_other_formulas": [{"formula": "TiIn", "space_group": "P4/mmm", "share_of_atoms": 0.375, "formation_energy_eV_per_atom": -0.263, "structure_is_from": "the Materials Project"}, {"formula": "TiMo2", "space_group": "I4/mmm", "share_of_atoms": 0.375, "formation_energy_eV_per_atom": -0.147, "structure_is_from": "OQMD"}, {"formula": "Ti3In", "space_group": "Pm-3m", "share_of_atoms": 0.25, "formation_energy_eV_per_atom": -0.194, "structure_is_from": "the Materials Project"}], "energy_above_that_mixture_meV_per_atom": -90}, "structure": {"cell": {"a": 3.294, "c": 6.409}, "sites": [["Ti", "2g", 0, 0, 0.2189], ["Mo", "1c", 0.5, 0.5, 0], ["In", "1d", 0.5, 0.5, 0.5]], "relaxed_in": "r²SCAN", "before_relaxation": {"source": "a calculated one from the Open Quantum Materials Database", "space_group": "P4/mmm", "cell": {"a": 3.29, "c": 6.453}, "sites": [["Ti", "2g", 0, 0, 0.217], ["Mo", "1c", 0.5, 0.5, 0], ["In", "1d", 0.5, 0.5, 0.5]]}}, "notes_on_the_results": {"notes": ["Another structure of this formula, one built by analogy with a form of Ti₂MoAl, in space group Fm-3m, lies 94 meV per atom above the crystal.", "The relaxed crystal is itself among the listed phases, one from OQMD.", "This is the lowest state found from eight collinear starts. The list's distances and energies, per Ti or Mo atom, are from rougher runs with fewer k-points, on the structure relaxed from parallel spins. The differences below zero are too small for those runs to tell, and weren't followed up."]}, "run_times": {"relaxation_and_ground_state": ["The learned potential PET-MAD, first guess at the structure, which DFT may not use (4 atoms): 13 s on 4 vCPUs (AMD EPYC).", "r²SCAN single point, 11 runs: from 3 s (4 atoms, 486 k-points, light settings) to 23 s (8 atoms, 256 k-points, spin-polarised, light settings) on 4 vCPUs, summing to 1.7 min.", "r²SCAN relaxation, 2 runs (4 atoms, 5 steps): 7 s (512 k-points) and 37 s (3,072 k-points) on 4 vCPUs (Intel Xeon).", "r²SCAN single point with band energies (4 atoms, 600 k-points, bands at 269 k-points): 17 s on 4 vCPUs (Intel Xeon Platinum 8259CL).", "Together these used 12 vCPU-minutes."]}}